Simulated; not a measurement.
{"material": "amorphous As₂₀Se₆₀Te₂₀", "nominal_atomic_percent": {"As": 20.0, "Se": 60.0, "Te": 20.0}, "how_its_cells_were_made": "A learned potential (a NEP) cooled 6 melts of about 100 atoms (starting temperature 1200 K) at 0.7 K/ps, under 0.3 GPa, and another, PET-MAD, annealed them. VASP, in r²SCAN+rVV10 without spin, then relaxed each glass's atoms and volume at 0 K. The melts were cooled under a load, which was chosen to bring six trial glasses near their measured densities. So fast a quench leaves more disorder than a real glass has, and the composition may really crystallise or unmix.", "cells": 6, "density": {"method": "The volume that VASP's r²SCAN+rVV10 gave after the learned potential's quench.", "known_error": "It was about 4% under the measured density in 32 chalcogenide glasses and films.", "g_per_cm3": 4.73}, "thermal_conductivity": {"method": "Calculated by the harmonic theory of Allen and Feldman, in r²SCAN+rVV10 without spin, by our plane-wave PAW DFT code. That relaxed each cell's atoms again at its volume, to 0.003 eV/Å, and found its force constants by perturbation theory, at 300 eV and Γ. They were interpolated to 4×4×4 wavevectors, with the long-ranged forces of the Born charges. Those forces are left out in cells 1, 2, 4 and 6, where the filled and empty levels at that k-point, which may be a defect's, lie within 0.5 eV, and the levels there are smeared by 0.05 eV. A mode's diffusivity sums its couplings to the others by the heat flux, and we gave that sum's delta function a Gaussian's standard deviation of 0.32 to 0.33 meV, which is four spacings of the lower half of the modes. The modes have Bose–Einstein statistics, and the structure is frozen at every temperature. Anharmonicity, the long free paths of sound waves, any electrons' heat and a film's interfaces are left out.", "known_error": "It usually reads low, and it failed its check on changes. For about 35 chalcogenide glasses and films at room temperature, it gave a median of about 0.75 of the measured value, and 0.6 to 1.15 for eight in ten. Most bulk selenides read about 0.7, as did Ge₂Sb₂Te₅, the best-measured film, while one laboratory's films and two Te-rich glasses mostly read high. It followed the changes among bulk Ge–Ga–Se glasses, but among like tellurides it did worse than assuming none. Other temperatures are unchecked, and many such glasses soften or crystallise below 600 K.", "numerical_tests": "In tests on about ten chalcogenide cells, another k-point moved the value at 300 K by up to 4%, and the recommended 500 eV by about 1% at most. Leaving out the Born charges' forces lowered it by 2 to 6%. VASP's force constants, with our own sum, gave 7% more in one cell. Twice the atoms moved GeSe₂'s by −1 ± 3%.", "cautions": ["Some of these results are doubtful; see the notes after them."], "at_300_k_w_per_m_k": 0.143, "its_standard_error_over_the_cells": 0.002, "by_cell_at_300_k_w_per_m_k": {"1": 0.143, "2": 0.144, "3": 0.146, "4": 0.135, "5": 0.146, "6": 0.141}, "thermal_diffusivity_at_300_k_mm2_per_s": 0.111, "by_temperature_w_per_m_k": {"100 K": 0.133, "150 K": 0.138, "200 K": 0.141, "250 K": 0.142, "300 K": 0.143, "400 K": 0.143, "500 K": 0.144, "600 K": 0.144}, "notes_on_the_results": {"cautions": ["In cell 4, some interpolated modes away from Γ are imaginary, and are left out."]}}, "minimum_thermal_conductivity": {"method": "Cahill and Pohl's formula, for comparison, with the speeds of sound from Voigt's averages of VASP's r²SCAN+rVV10 elastic constants. For those a learned potential proposed how the ions follow a strain.", "known_error": "It reads high. For about 35 chalcogenides, the value at 300 K was a median 1.3 times the measured one, and 1.1 to 2.1 for eight in ten. Such cells' Young's moduli average about 14% under the measured ones, so the speeds are probably a little low.", "longitudinal_and_transverse_speeds_km_per_s": [2.16, 1.12], "at_300_k_w_per_m_k": 0.25, "at_high_temperature_w_per_m_k": 0.25}, "thermodynamics": {"method": "Our harmonic sums over the same r²SCAN+rVV10 modes of our DFT code, at constant volume.", "known_error": "They weren't checked against measurements. They leave out anharmonicity, expansion, the glass transition and the configurational entropy.", "heat_capacity_j_per_g_k": {"100 K": 0.212, "150 K": 0.245, "200 K": 0.26, "250 K": 0.268, "300 K": 0.272, "400 K": 0.277, "500 K": 0.28, "600 K": 0.281}, "vibrational_entropy_at_300_k_j_per_k_and_mole_of_atoms": 44.9, "zero_point_energy_mev_per_atom": 23.1}, "vibrations": {"method": "Our sums over the same harmonic r²SCAN+rVV10 modes and Allen–Feldman diffusivities of our DFT code, with the cells pooled. A participation ratio is 1 where all atoms share a mode's energy equally.", "known_error": "They weren't checked against measurements. In four cells of various glasses, VASP's wavenumbers agreed within about 5 cm⁻¹ (root mean square). So small a cell describes the lowest band poorly, and overstates a localised mode's participation ratio.", "columns": ["per cent of the modes", "their mean diffusivity in mm²/s", "per cent of the conductivity at 300 K", "their mean participation ratio at Γ", "per cent of the infrared intensity at Γ, by the Born charges of cells 3 and 5"], "by_wavenumber_per_cm": {"0 to 20": [3.6, 0.41, 13.7, 0.43, 1.3], "20 to 40": [11.0, 0.261, 27.1, 0.48, 3.2], "40 to 60": [12.8, 0.182, 21.8, 0.48, 6.3], "60 to 80": [12.4, 0.141, 16.3, 0.45, 7.1], "80 to 100": [10.8, 0.102, 10.2, 0.39, 8.6], "100 to 120": [8.3, 0.058, 4.5, 0.3, 6.8], "120 to 140": [4.7, 0.027, 1.1, 0.15, 6.4], "140 to 160": [2.6, 0.016, 0.4, 0.07, 4.5], "160 to 180": [2.4, 0.014, 0.3, 0.06, 7.9], "180 to 200": [4.5, 0.019, 0.8, 0.1, 8.7], "200 to 220": [7.0, 0.02, 1.2, 0.13, 14.9], "220 to 240": [7.2, 0.018, 1.1, 0.13, 11.4], "240 to 260": [7.5, 0.016, 1.0, 0.11, 7.9], "260 to 280": [4.8, 0.01, 0.4, 0.09, 4.6], "280 to 300": [0.3, 0.001, 0.0, 0.04, 0.3], "300 to 320": [0.1, 0.0, 0.0, 0.02, 0.0]}}, "run_times": ["r²SCAN+rVV10 relaxation, perturbation theory and Allen–Feldman sums in our DFT code, 4 runs (100 atoms): 944 to 1,227 s each on 16 vCPUs (AMD EPYC).", "r²SCAN+rVV10 relaxation, perturbation theory with a field and Allen–Feldman sums in our DFT code, 2 runs (100 atoms): 1,362 to 1,468 s each on 16 vCPUs (AMD EPYC)."]}